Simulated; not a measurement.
{"formula": "CaGeO3", "space_group": "Pnma", "property": "pair of antisites", "of": {"defect": "Ca and Ge on each other's sites", "charge": 0}, "method": {"name": "r²SCAN supercell, relaxed in a fixed cell", "program": "dft", "known_error": "It wasn't checked against measurement; in seven tests a larger cell changed it by up to 0.34 eV, and may change it by more where the two atoms aren't neighbours or leave their sites."}, "notes": ["Two nearby atoms of unlike elements, from among Ca and Ge, were exchanged in a supercell of 80 atoms that repeats every 10.5 Å, and all atoms were relaxed in the fixed cell.", "Only the neutral defect was calculated, though in a crystal with a gap a charged one may cost less.", "The remaining notes are on the crystal's structure and ground state.", "A real form can lie above another if it is made at high pressure or temperature. DFT can also misrank two forms, as r²SCAN puts rutile above anatase, and hcp Co above bcc.", "The gap in r²SCAN is typically 20 to 30% too narrow, by our tests."], "structure": {"cell": {"a": 5.285, "b": 7.449, "c": 5.261}, "sites": [["Ca", "4c", 0.035, 0.25, 0.493], ["Ge", "4a", 0, 0, 0], ["O", "4c", 0.4882, 0.25, 0.5676], ["O", "8d", 0.2145, 0.5351, 0.7136]], "relaxed_in": "r²SCAN", "starting_structure": "a calculated one from the Materials Project"}, "values": {"energy_to_exchange_two_nearby_atoms_eV": 4.35}, "ground_state": {"method": "r²SCAN", "program": "dft", "energy_above_hull_meV_per_atom": 65, "magnetic_order": "none"}, "notes_on_the_results": {"notes": ["The cheapest pair is Ca–Ge (3.39 Å), whose exchange takes 4.35 eV.", "The mean distance to the atoms that were nearest to each site goes from 2.47 to 2.34 Å with Ge on Ca's site (8 O, which end at 1.81 to 3.06 Å) and from 1.90 to 2.15 Å with Ca on Ge's site (6 O). The distances that shorten by 0.4 Å or more, to under 3.6 Å, are 4 Ge–O from 2.36 to 1.84 Å, 1 Ge–O from 3.95 to 3.38 Å, 1 Ge–O from 3.95 to 3.54 Å, 2 O–O from 3.23 to 2.70 Å, 1 O–O from 4.31 to 3.06 Å, 2 O–O from 3.91 to 3.12 Å and 2 more, which may include new bonds. Besides, 2 O move by 0.6 to 0.7 Å.", "The crystal's gap in r²SCAN is 2.88 eV, and the swap leaves no level deep in it, and no free electrons or holes.", "A learned potential (PET-OMat) gave DFT its first guesses, and found no other low minimum by pushing the atoms around this pair, leaving aside any in which it goes back. Also relaxed: Ca–Ge (3.26 Å), 0.13 eV higher; Ca–Ge (3.08 Å) from a pushed guess, 0.15 eV higher; Ca–Ge (3.08 Å) from its first guess, 0.18 eV higher; Ca–Ge (3.20 Å) from a pushed guess, 0.30 eV higher; Ca–Ge (3.20 Å) from its first guess, 0.45 eV higher.", "The remaining notes are on the crystal's structure and ground state.", "The crystal lies 65 meV per atom above another structure of this formula, one from the Materials Project in space group I4_1/a."]}, "run_times": {"this_property": ["The learned potential PET-OMat, relaxations of a supercell with an antisite pair (80 atoms, 4 defect positions): 50 s on 16 vCPUs (Intel Xeon).", "r²SCAN relaxation in a fixed cell, 7 runs (80 atoms, 8 k-points): from 36 s (6 steps) to 49 s (5 steps) on 16 vCPUs, summing to 4.8 min.", "r²SCAN single point, 15 runs (80 atoms): from 34 s (8 k-points, spin-polarised) to 1.7 min (3×3×3 k-mesh) on 16 vCPUs, summing to 13 min.", "r²SCAN single point, 2 runs (20 atoms): 6 s (32 k-points) and 15 s (108 k-points) on 4 vCPUs (Intel Xeon 6975P-C).", "Together these used 5.0 vCPU-hours.", "Its runs, timed or not, include those on the perfect crystal."]}}